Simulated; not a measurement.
{"formula": "ZnCo(PO4)(OH)", "space_group": "P-1", "property": "magnetic ground state among collinear orders", "method": {"name": "r²SCAN+U (U = 2.3 eV on Co)", "program": "dft", "known_error": "On oxides and halides with a U in our tests, it told rightly whether a magnet has a net moment or is an antiferromagnet in 158 of 184, missed measured ordered moments by 0.3 μB on average, and gave an order to 10 of 11 that really have none. Its competing phases and elements may have used one too. Put on one zero, their energies agreed within 0.13 meV per atom in nine of ten, but about one magnetic run in fifty ended in another state."}, "notes": ["The moments are spins alone, and a site's is that within a sphere whose radius is about 0.4 of its atom's shortest bond.", "A label such as Co1 counts that element's sites, in the structure's order.", "In our tests on oxides, the gap in r²SCAN with a U missed measured ones by 0.5 eV on average, and was about as often too wide as too narrow."], "caution": "Some of these results are doubtful; see the notes after them.", "structure": {"cell": {"a": 5.27, "b": 5.581, "c": 7.371, "alpha": 94.79, "beta": 100.01, "gamma": 92.91}, "sites": [["Zn", "2i", 0.3878, 0.292, 0.3655], ["Co", "1a", 0, 0, 0], ["Co", "1c", 0, 0.5, 0], ["H", "2i", 0.0922, 0.7573, 0.7196], ["P", "2i", 0.4444, 0.2019, 0.7821], ["O", "2i", 0.0523, 0.2742, 0.2179], ["O", "2i", 0.2577, 0.2501, 0.9163], ["O", "2i", 0.2737, 0.774, 0.1168], ["O", "2i", 0.379, 0.9494, 0.6784], ["O", "2i", 0.4122, 0.3902, 0.6356]], "relaxed_in": "r²SCAN+U (U = 2.3 eV on Co)", "starting_structure": "a calculated one from the Materials Project"}, "values": {"magnetic_order": "antiferromagnetic", "kind_of_order_is_decided_in_this_method": true, "net_moment_μB_per_formula_unit": 0.0, "site_moments_μB": {"Co1": [2.63, -2.63], "Co2": [2.64, -2.64], "O2": [0.04, -0.04], "O3": [0.05, -0.05]}, "list_of_orders": [{"order": "the ground state's order (spins opposed in none of the Co1–Co2 pairs at 2.79 Å, all of the Co1–Co1 pairs at 5.27 Å and none at 7.37 Å)", "energy_meV_per_magnetic_atom": -1.2}, {"order": "spins opposed in none of the Co1–Co2 pairs at 2.79 Å, all of the Co1–Co1 pairs at 5.27 Å and all at 7.37 Å", "energy_meV_per_magnetic_atom": -1.2}, {"order": "spins opposed in half of the Co1–Co2 pairs at 2.79 Å, all of the Co1–Co1 pairs at 5.27 Å and none at 7.37 Å", "energy_meV_per_magnetic_atom": -0.6}, {"order": "spins opposed in all of the Co1–Co2 pairs at 2.79 Å, all of the Co1–Co1 pairs at 5.27 Å and none at 7.37 Å", "energy_meV_per_magnetic_atom": 0.0}, {"order": "parallel spins", "energy_meV_per_magnetic_atom": 0}]}, "ground_state": {"method": "r²SCAN+U", "program": "dft", "energy_above_hull_meV_per_atom": 0}, "notes_on_the_results": {"notes": ["By their coarse meshes of k-points, the list's energies can be several meV off.", "Spins are parallel out to 2.79 Å, and opposed in all of the Co1–Co1 pairs at 5.27 Å and in all of the Co2–Co2 pairs at 5.27 Å. The spins form alternating (100) layers, 5.2 Å apart.", "This is the lowest state found from 13 collinear starts. The list's distances and energies, per Co, are from rougher runs with fewer k-points, on the structure relaxed from parallel spins. With the full k-points, and relaxed only where that promised a gain, this state lies 1.2 meV per Co below parallel spins. Relaxing this order promised next to no gain, so its structure is the one to which the parallel start relaxed. The list leaves out further states, from −0.5 up.", "The electrons with a U may settle in several states, and this is the lowest that a search found in this cell."]}}